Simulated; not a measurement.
{"formula": "FeGe2", "space_group": "C2/m", "property": "Bader charges", "method": {"name": "r²SCAN, with Bader's analysis of the density", "program": "our DFT code", "known_error": "In our tests on over 100 crystals, our DFT code's and VASP's mean charges of an element differed by 0.01 e in the median, and by about 0.3 e at most, in perchlorates, where our DFT code's match a calculation with all the electrons."}, "notes": ["A Bader charge is not an oxidation state: in a salt it's usually smaller, and in an alloy it also counts how the atoms share the space.", "Our own script averages the atoms' charges, and gives any maximum of the density on a bond between two like atoms of a non-metal or metalloid to those atoms.", "Electrons between the atoms, as in an electride, count as an atom's unless the density has a maximum there.", "The remaining notes are on the crystal's structure and ground state.", "r²SCAN puts the magnetic metals Cr, Fe and Co too low in energy beside many of their compounds, so one that has been made can seem unstable, most of all where that element is among its competing phases.", "r²SCAN can give a metal moments that are too large, or that the real one lacks, and can choose the wrong order."], "caution": "The crystal's structure or ground state is in some doubt; see the notes after the results.", "values": {"mean_charges_e": {"Fe": 0.01, "Ge": 0.0}, "mean_basin_volumes_Å3": {"Fe": 11.8, "Ge": 16.1}}, "structure": {"cell": {"a": 8.659, "b": 3.275, "c": 7.21, "beta": 120.39}, "sites": [["Fe", "4i", 0.1509, 0, 0.1883], ["Ge", "4i", 0.1581, 0, 0.5495], ["Ge", "4i", 0.4034, 0, 0.1071]], "relaxed_in": "r²SCAN", "starting_structure": "a calculated one from the Alexandria database"}, "ground_state": {"method": "r²SCAN", "program": "our DFT code", "energy_above_hull_meV_per_atom": 166, "magnetic_order": "antiferromagnetic"}, "notes_on_the_results": {"notes": ["The remaining notes are on the crystal's structure and ground state.", "Another structure of this formula, one from the Materials Project in space group I4/mcm, lies 37 meV per atom below the crystal."]}, "run_times": {"this_property": ["Our DFT code, r²SCAN single point with Bader charges (12 atoms, 528 k-points, spin-polarised): 44 s on 16 vCPUs (AMD EPYC)."]}}